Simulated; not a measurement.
{"material": "amorphous SiO₂/largely crystalline HfO₂ with an oxide layer of 50% Tb and 50% W", "family": "dipole layers between amorphous silica and largely crystalline hafnia", "design": {"dopant": "W", "codopant": "Tb", "share": 50}, "added_cations_1e14_per_cm2": {"Tb": 3.63, "W": 3.63}, "method": "Learned potentials made this structure. NEP89 quenched the two films, and PET-MAD relaxed them, and then, with every mass set to 25 u, melted the middle of the stack at 5000 K, held it at 3200 K for 4.5 ps, cooled it to 1400 K in 9 ps and then to 100 K, and relaxed it. r²SCAN in our DFT code at 500 eV (PAW, Γ point, dipole correction) then relaxed it for up to 12 steps, towards 0.12 eV/Å. Atoms tagged 0 stayed where the potentials put them, and those tagged 2 moved as one body. The undoped stacks' and crystalline oxides' values were calculated beforehand in our DFT code, with the same PAW files. A threshold shift is the vacuum step of a blank, which is the same stack with a layer of HfO₂, less this stack's. The learned potential is poor for open 4f shells, so it melted Y in place of Tb, and only the DFT relaxation tells the two apart. There Tb is trivalent, with its 4f electrons held in the core, so their levels are left out of the gap.", "check_against_measurements": "This method missed its check: for six elements, differences between mean shifts were 0.32 V off, where 0.25 was allowed and predicting no change gives 0.44. That supports a large change's direction, and not its size. The other quantities are unchecked. No measured shift was compared for Tb. No measured shift was compared for W.", "limits": "There is no silicon channel, gate metal or fixed charge, and the layer was put at the interface by hand. The potentials have no explicit long-range electrostatics. PET-MAD's energies favour large dipoles more than r²SCAN's do, so it probably exaggerates differences between layers. The slab's free faces can set its gap. The melt's height is fixed by an assumed volume for each oxide, which the added thickness mostly repeats.", "note": "This is one small glass. Its step scatters from glass to glass by 0.6 to 1.2 V, depending on the layer, so only the mean of many is a prediction. A state's shares are as our DFT code divides it among the atoms, and another division would give other shares.", "caution": "Some of these results are doubtful; see the notes after them.", "zero_of_the_shifts": "The blank only adds HfO₂ to HfO₂, which should shift nothing, yet its vacuum step lies 0.26 ± 0.05 V from that of the stack with no layer, for an unknown cause. So the zero of these shifts is unsure by about that much, and those from the blank were mostly more negative than the measured ones. This layer's mean shift is negative from the blank and positive from the stack with no layer, so the calculation doesn't show which way it moves a threshold.", "threshold_shift_of_all_cells_V": {"mean": -0.208, "standard_error": 0.063, "cells": 125, "mean_from_the_stack_with_no_layer": 0.048}, "r2SCAN": {"vacuum_step_hafnia_less_silica_eV": -1.53, "slab_gap_eV": 3.22, "highest_filled_state_shares": {"O": 0.95, "Si": 0.0, "Hf": 0.03, "W": 0.0, "Tb": 0.02}, "lowest_empty_state_shares": {"O": 0.36, "Si": 0.0, "Hf": 0.07, "W": 0.53, "Tb": 0.04}, "threshold_shift_V": -0.063, "largest_force_left_eV_per_angstrom": 0.106, "dopants": {"Tb": {"effective_coordination_number": 5.59, "oxygen_bond_angstrom": 2.296, "share_of_its_oxygens_on_Si": 0.25, "share_of_its_oxygens_on_Hf": 0.4}, "W": {"effective_coordination_number": 4.43, "oxygen_bond_angstrom": 1.832, "share_of_its_oxygens_on_Si": 0.0, "share_of_its_oxygens_on_Hf": 0.5}}, "Si_O_Si_bridges": 46, "oxygens_on_one_Si": 4, "O_O_bonds": 0}, "structure_from_the_learned_potentials": {"cell_angstrom": [10.5, 10.5, 30.0], "elements": "O O O Si O Si O Si O O O Si Si O Si O Si O O Si O O O Si Si O O O Si Si O Si O Si O Si O Si O Si O O Si O Si O O O O Si O O O O O O O O O O Si O Si O Si O O O O O Si O O O O O Hf O Hf Hf Hf Hf O O O O Hf O O Hf O O Hf O O Hf O O Hf O O O Hf O O O O Hf O Hf Hf O O O Hf O Hf O Hf O Hf O O Hf O O O O O O O O O O Hf Hf O Hf O Hf O O Hf O W O O O W O O Tb O O O W O O O O O W O Tb Tb O O O Tb O", "tags": "00010110010111000001011011011100011010101001101101001010110000110101000111112111221121212222221222112111212122122211121211122221211211212212211211111111111111111111111111", "positions_angstrom": [[5.747, 2.725, 7.606], [1.735, 3.892, 5.637], [0.318, 4.396, 7.784], [6.289, 3.022, 9.077], [6.294, 5.914, 7.466], [3.753, 4.431, 10.387], [0.43, 4.226, 10.366], [0.259, 4.372, 6.157], [9.318, 0.576, 5.376], [6.132, 4.942, 12.362], [5.131, 6.697, 5.37], [9.881, 8.739, 11.452], [1.101, 4.95, 9.083], [0.551, 2.243, 11.995], [8.843, 1.992, 6.036], [10.344, 5.91, 5.753], [7.461, 5.685, 8.568], [9.013, 8.357, 6.016], [1.593, 8.544, 7.74], [6.738, 8.792, 10.984], [6.5, 4.325, 5.415], [5.77, 8.931, 9.65], [9.997, 10.216, 12.178], [5.953, 2.95, 6.017], [1.544, 8.086, 9.291], [6.071, 7.634, 11.898], [3.918, 0.04, 8.603], [8.83, 5.479, 12.552], [10.146, 6.087, 13.162], [4.297, 8.954, 8.96], [9.634, 3.344, 5.546], [9.035, 6.769, 6.218], [1.346, 0.962, 8.408], [1.152, 3.74, 11.727], [4.351, 5.875, 10.786], [6.416, 5.857, 5.837], [0.437, 8.81, 10.213], [2.049, 9.017, 6.257], [6.785, 1.682, 9.825], [10.226, 0.905, 8.439], [10.315, 5.981, 14.795], [4.352, 7.884, 7.709], [3.193, 3.701, 6.366], [1.08, 6.541, 9.251], [5.917, 6.113, 11.318], [0.735, 9.336, 5.4], [3.038, 8.416, 9.869], [6.937, 6.259, 9.991], [9.304, 1.963, 7.605], [6.775, 1.303, 11.412], [8.743, 6.346, 7.79], [9.842, 10.011, 7.712], [2.849, 3.672, 11.632], [4.4, 3.028, 5.452], [8.367, 8.557, 10.848], [3.531, 5.275, 6.847], [4.993, 3.55, 9.891], [2.662, 4.541, 9.21], [7.236, 1.981, 5.701], [2.794, 10.474, 6.365], [9.833, 9.723, 6.112], [7.792, 6.409, 5.262], [9.847, 1.209, 11.563], [8.329, 1.793, 11.918], [3.943, 6.858, 6.473], [9.802, 1.06, 9.965], [7.516, 4.09, 8.885], [10.381, 7.576, 12.496], [2.828, 7.73, 5.659], [3.059, 2.506, 7.488], [2.815, 0.906, 7.717], [6.627, 10.237, 11.703], [3.734, 9.433, 18.337], [7.614, 1.844, 19.532], [10.256, 5.903, 19.533], [6.214, 5.578, 20.51], [0.486, 5.663, 24.307], [7.601, 4.98, 15.573], [9.229, 2.583, 18.277], [0.609, 1.047, 20.598], [2.237, 8.328, 23.203], [7.484, 5.664, 24.307], [9.336, 0.304, 21.145], [10.04, 2.917, 20.338], [7.486, 6.916, 22.724], [5.248, 0.29, 20.883], [9.235, 8.327, 23.205], [2.094, 5.852, 20.818], [7.483, 4.192, 22.92], [5.732, 3.076, 23.209], [0.484, 9.442, 22.92], [9.233, 4.516, 24.735], [7.486, 0.412, 24.313], [7.483, 1.666, 22.732], [0.38, 9.444, 19.489], [0.485, 0.411, 24.314], [5.74, 9.764, 24.735], [2.235, 4.514, 24.737], [0.357, 4.001, 15.1], [2.128, 2.83, 21.09], [7.488, 9.445, 22.916], [5.593, 8.165, 21.116], [7.313, 7.376, 20.304], [4.098, 4.122, 19.806], [5.73, 1.708, 24.686], [9.164, 7.952, 21.059], [2.233, 6.956, 24.675], [1.022, 4.324, 20.053], [5.735, 6.959, 24.677], [3.984, 5.664, 24.305], [4.15, 5.873, 20.765], [3.981, 4.191, 22.917], [9.233, 9.763, 24.738], [9.236, 1.706, 24.686], [0.573, 7.481, 20.441], [8.814, 0.444, 17.454], [6.647, 0.636, 17.992], [2.232, 1.704, 24.688], [7.416, 0.451, 20.953], [5.732, 4.518, 24.731], [4.04, 2.0, 20.517], [5.196, 1.912, 18.767], [2.649, 0.443, 20.429], [2.233, 3.074, 23.212], [0.484, 6.915, 22.722], [3.985, 6.916, 22.722], [2.237, 9.762, 24.733], [2.323, 8.386, 21.128], [9.237, 6.957, 24.679], [5.799, 2.861, 21.205], [1.61, 4.027, 18.314], [0.485, 1.664, 22.73], [8.176, 4.29, 18.775], [5.31, 0.057, 16.589], [9.233, 3.076, 23.211], [3.953, 9.326, 20.338], [3.982, 1.665, 22.73], [5.738, 8.328, 23.203], [9.936, 3.852, 16.89], [3.987, 0.411, 24.313], [3.989, 9.444, 22.919], [5.588, 4.308, 17.624], [6.357, 3.776, 19.443], [0.485, 4.191, 22.92], [10.371, 9.908, 17.761], [3.436, 6.032, 16.926], [6.436, 2.573, 14.628], [3.217, 8.612, 16.101], [3.478, 0.052, 16.368], [1.536, 7.468, 18.344], [4.105, 7.204, 19.276], [4.218, 2.735, 13.751], [0.325, 1.295, 18.615], [2.251, 3.372, 15.12], [7.337, 2.402, 17.052], [6.446, 3.743, 16.037], [9.573, 3.006, 14.167], [5.725, 2.156, 12.231], [3.045, 1.475, 17.304], [1.259, 10.159, 16.68], [0.875, 4.885, 12.86], [3.146, 7.59, 17.67], [7.117, 9.687, 19.367], [9.099, 5.977, 17.513], [3.339, 3.768, 17.141], [7.543, 6.989, 18.48], [4.74, 4.116, 15.345], [9.72, 8.336, 17.279], [7.786, 3.718, 13.12], [3.51, 0.728, 14.73]]}, "structure_after_r2SCAN": {"cell_angstrom": [10.5, 10.5, 30.0], "elements": "O O O Si O Si O Si O O O Si Si O Si O Si O O Si O O O Si Si O O O Si Si O Si O Si O Si O Si O Si O O Si O Si O O O O Si O O O O O O O O O O Si O Si O Si O O O O O Si O O O O O Hf O Hf Hf Hf Hf O O O O Hf O O Hf O O Hf O O Hf O O Hf O O O Hf O O O O Hf O Hf Hf O O O Hf O Hf O Hf O Hf O O Hf O O O O O O O O O O Hf Hf O Hf O Hf O O Hf O W O O O W O O Tb O O O W O O O O O W O Tb Tb O O O Tb O", "tags": "00010110010111000001011011011100011010101001101101001010110000110101000111112111221121212222221222112111212122122211121211122221211211212212211211111111111111111111111111", "positions_angstrom": [[5.747, 2.725, 7.606], [1.735, 3.892, 5.637], [0.318, 4.396, 7.784], [6.26, 3.058, 9.092], [6.294, 5.914, 7.466], [3.744, 4.562, 10.345], [0.432, 4.236, 10.339], [0.259, 4.372, 6.157], [9.318, 0.576, 5.376], [6.031, 5.077, 12.446], [5.131, 6.697, 5.37], [9.872, 8.905, 11.31], [1.074, 5.003, 9.075], [0.555, 2.374, 12.052], [8.843, 1.992, 6.036], [10.344, 5.91, 5.753], [7.461, 5.685, 8.568], [9.013, 8.357, 6.016], [1.593, 8.544, 7.74], [6.711, 8.944, 10.992], [6.5, 4.325, 5.415], [5.74, 8.989, 9.666], [10.071, 10.31, 12.139], [5.953, 2.95, 6.017], [1.518, 8.124, 9.285], [6.128, 7.729, 11.893], [3.918, 0.04, 8.603], [8.787, 5.645, 12.446], [10.127, 6.284, 12.979], [4.277, 8.958, 8.959], [9.634, 3.344, 5.546], [9.035, 6.769, 6.218], [1.346, 0.962, 8.408], [1.16, 3.865, 11.733], [4.392, 5.99, 10.734], [6.416, 5.857, 5.837], [0.408, 8.985, 10.064], [2.049, 9.017, 6.257], [6.729, 1.782, 9.958], [10.226, 0.905, 8.439], [10.352, 6.471, 14.573], [4.352, 7.884, 7.709], [3.193, 3.701, 6.366], [0.994, 6.593, 9.29], [5.941, 6.213, 11.32], [0.735, 9.336, 5.4], [3.016, 8.415, 9.868], [6.964, 6.261, 10.003], [9.304, 1.963, 7.605], [6.8, 1.438, 11.556], [8.743, 6.346, 7.79], [9.842, 10.011, 7.712], [2.854, 3.88, 11.623], [4.4, 3.028, 5.452], [8.332, 8.782, 10.767], [3.531, 5.275, 6.847], [4.966, 3.631, 9.887], [2.655, 4.661, 9.172], [7.236, 1.981, 5.701], [2.794, 10.474, 6.365], [9.833, 9.723, 6.112], [7.792, 6.409, 5.262], [9.911, 1.307, 11.555], [8.406, 1.845, 11.975], [3.943, 6.858, 6.473], [9.825, 1.162, 9.961], [7.516, 4.09, 8.885], [10.401, 7.69, 12.218], [2.828, 7.73, 5.659], [3.059, 2.506, 7.488], [2.815, 0.906, 7.717], [6.555, 10.364, 11.759], [3.777, 10.656, 18.464], [7.666, 3.083, 19.693], [10.338, 7.12, 19.685], [6.297, 6.868, 20.606], [0.576, 6.943, 24.43], [7.719, 6.263, 15.861], [9.29, 3.758, 18.455], [0.708, 2.292, 20.732], [2.327, 9.607, 23.326], [7.575, 6.944, 24.43], [9.436, 1.548, 21.275], [10.152, 4.158, 20.462], [7.576, 8.196, 22.847], [5.342, 1.562, 20.985], [9.325, 9.607, 23.329], [2.186, 7.1, 20.939], [7.574, 5.472, 23.043], [5.822, 4.356, 23.332], [0.574, 10.722, 23.043], [9.324, 5.796, 24.858], [7.577, 1.691, 24.436], [7.573, 2.945, 22.855], [0.482, 10.649, 19.591], [0.575, 1.69, 24.437], [5.83, 11.044, 24.858], [2.325, 5.794, 24.86], [0.411, 4.665, 15.239], [2.229, 4.102, 21.217], [7.578, 10.725, 23.039], [5.671, 9.44, 21.252], [7.404, 8.697, 20.392], [4.2, 5.388, 19.927], [5.82, 2.988, 24.809], [9.255, 9.209, 21.178], [2.324, 8.236, 24.798], [1.134, 5.574, 20.144], [5.825, 8.239, 24.8], [4.074, 6.943, 24.428], [4.241, 7.128, 20.906], [4.072, 5.47, 23.04], [9.323, 11.042, 24.861], [9.327, 2.986, 24.809], [0.663, 8.713, 20.555], [8.881, 1.662, 17.626], [6.706, 1.874, 18.13], [2.323, 2.984, 24.811], [7.51, 1.693, 21.099], [5.823, 5.798, 24.854], [4.131, 3.268, 20.638], [5.264, 3.174, 18.878], [2.744, 1.703, 20.565], [2.323, 4.353, 23.335], [0.575, 8.195, 22.845], [4.076, 8.196, 22.845], [2.328, 11.041, 24.856], [2.408, 9.638, 21.255], [9.328, 8.237, 24.802], [5.882, 4.152, 21.333], [1.717, 5.297, 18.399], [0.575, 2.943, 22.853], [8.272, 5.512, 18.919], [5.398, 1.241, 16.757], [9.323, 4.355, 23.334], [4.031, 10.583, 20.466], [4.072, 2.944, 22.853], [5.828, 9.607, 23.326], [10.006, 4.916, 17.007], [4.077, 1.691, 24.436], [4.08, 10.723, 23.042], [5.682, 5.528, 17.712], [6.434, 5.055, 19.571], [0.575, 5.47, 23.043], [10.451, 11.124, 17.874], [3.584, 7.255, 17.035], [6.565, 3.643, 14.836], [3.253, 9.814, 16.237], [3.563, 1.238, 16.517], [1.61, 8.62, 18.44], [4.19, 8.461, 19.416], [4.523, 3.762, 13.792], [0.411, 2.506, 18.759], [2.382, 4.411, 15.274], [7.393, 3.626, 17.209], [6.556, 4.991, 16.152], [9.676, 3.474, 14.41], [5.972, 2.384, 12.514], [3.142, 2.674, 17.44], [1.324, 11.419, 16.78], [0.847, 5.084, 12.756], [3.232, 8.788, 17.797], [7.21, 10.898, 19.533], [9.204, 7.142, 17.648], [3.437, 4.95, 17.195], [7.664, 8.222, 18.598], [4.91, 5.318, 15.362], [9.832, 9.55, 17.37], [7.941, 3.804, 13.146], [3.633, 1.866, 14.869]]}, "notes_on_the_results": {"known_limit": "Where our DFT code holds a lanthanide's 4f shell in the core, it uses pslibrary's PAW files with an added f projector. That projector was set by agreement with VASP, so a repeat in VASP isn't wholly independent. "}, "run_times": ["melt and quench of 2 cells with the learned potential PET-MAD, 64 runs (170 atoms): 2,822 to 5,839 s each on 4 vCPUs (AMD EPYC, Intel Xeon).", "r²SCAN relaxation in our DFT code, 128 runs (170 atoms): 163 to 1,241 s each on 16 vCPUs (AMD EPYC, Intel Xeon).", "HSE06 single point in our DFT code, 3 runs (170 atoms): 606 to 1,069 s each on 16 vCPUs (AMD EPYC, Intel Xeon)."]}